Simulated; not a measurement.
{"formula": "CuAlSeS", "space_group": "Cc", "property": "thermal expansion", "method": {"name": "the quasi-harmonic approximation to first order (Grüneisen's relation), by finite displacements in r²SCAN", "program": "The DFT code for the forces and stresses, with our own scripts for the phonons and their sums", "known_error": "In our test of r²SCAN on 31 insulators without moments, mostly simple and all bonded in three dimensions, the mean coefficient near 300 K was typically 9% from the measured one, and nine in ten were within 20%, while the seven whose axes were compared, all uniaxial, were typically 1 × 10⁻⁶/K off along an axis and 4 at worst, which a crystal that expands more may exceed."}, "notes": ["The phonons are frozen waves at 3 special wavevectors, in supercells of up to 32 atoms, with the crystal pulled and pushed by up to 0.8%.", "The modes and the stiffness are kept as at 0 K, so above 300 K a real crystal's coefficient usually rises further than these do.", "The full quasi-harmonic approximation, which lets the crystal soften as it swells and here, as a simplification, takes each frequency as a straight line in the strain, tends to overshoot in insulators.", "The listed modes are at the volume of 0 K, and their Grüneisen parameters are for pressure from all sides. A single mode's is less sure than a group's, above all at a low frequency.", "Left out are defects, melting and other changes of phase, and any anharmonicity beyond the modes' shift with strain.", "A mean coefficient is over the directions, and at one temperature unless a range is named. The bulk moduli are Reuss's bound. Those at 0 and 300 K are the static lattice's at those temperatures' volumes, so they have only the softening that comes from swelling. The modes are grouped by frequency, and their Grüneisen parameters are weighted by heat capacity. Those, the thermal pressures and any compliances are at the volume of 0 K with zero-point motion, and the mean coefficient is the thermal pressure over three times the modulus there.", "Wavevectors q are in the reciprocal axes of the conventional cell.", "The remaining notes are on the crystal's structure and ground state.", "r²SCAN puts Cu's and Ag's filled d levels too high, so such a compound's gap is typically 0.6 to 1.1 eV too narrow, and can close."], "values": {"mean_linear_expansion_at_300_K_1e-6_per_K": 8.7, "expansion_by_axis_at_300_K_1e-6_per_K": {"a": 10.3, "b": 10.8, "c": 6.9}, "principal_expansions_at_300_K_1e-6_per_K": [4.9, 10.3, 10.8], "mean_linear_expansion_by_temperature_1e-6_per_K": {"100 K": 4.1, "200 K": 7.4, "300 K": 8.7, "400 K": 9.2, "500 K": 9.4, "700 K": 9.7, "1000 K": 9.8, "1300 K": 9.9}, "mean_linear_expansion_from_300_to_1000_K_1e-6_per_K": 9.5, "fully_quasi_harmonic_expansion_at_300_K_1e-6_per_K": 9.0, "mean_gruneisen_parameter_at_300_K": 1.09, "mean_frequency_by_third_of_the_modes_cm-1": {"lowest": 85, "middle": 197, "highest": 370}, "gruneisen_parameter_by_third_of_the_modes": {"lowest": 0.3, "middle": 1.7, "highest": 1.4}, "part_of_mean_expansion_by_third_of_the_modes_1e-6_per_K": {"lowest": 0.8, "middle": 4.7, "highest": 3.2}, "thermal_pressure_at_300_K_MPa_per_K": 2.0, "zero_point_swelling_percent_of_volume": 0.55, "volume_at_300_K_Å3_per_atom": 20.11, "density_at_300_K_g_per_cm3": 4.16, "static_bulk_modulus_GPa": 80, "bulk_modulus_at_0_K_GPa": 78, "bulk_modulus_at_300_K_GPa": 76, "heat_capacity_at_constant_pressure_at_300_K_J_per_K_mol_atoms": 22.5, "specific_heat_at_300_K_J_per_g_K": 0.447, "calculated_wavevectors": [{"at": "q = (0, 0, 1/4)", "percent_of_zone": 25.0, "modes_as_cm-1_and_gruneisen_parameter": [[47, -0.1], [47, -0.1], [67, 0.8], [73, -0.3], [77, 0.3], [96, 1.0], [105, 0.2], [118, 0.3], [129, 0.7], [164, 1.9], [168, 2.0], [180, 2.41], [187, 1.95], [220, 1.14], [257, 1.67], [273, 1.66], [278, 1.84], [279, 1.42], [356, 1.32], [363, 1.18], [405, 1.15], [405, 1.3], [432, 1.32], [452, 1.3]]}, {"at": "q = (1/2, 1/2, −1/4)", "percent_of_zone": 50.0, "modes_as_cm-1_and_gruneisen_parameter": [[63, -0.3], [68, 0.0], [73, 0.0], [82, 0.1], [96, 1.1], [103, 0.3], [110, 1.1], [125, 0.8], [141, 1.7], [160, 1.7], [170, 1.92], [175, 2.37], [183, 1.58], [219, 1.09], [258, 1.5], [270, 1.38], [272, 1.86], [277, 1.86], [345, 1.32], [364, 1.14], [401, 1.34], [421, 1.35], [430, 1.37], [439, 1.19]]}, {"at": "q = (1, 0, −1/4)", "percent_of_zone": 25.0, "modes_as_cm-1_and_gruneisen_parameter": [[62, -0.5], [66, -0.2], [71, -0.2], [73, -0.1], [84, 0.4], [87, 0.3], [101, -0.1], [118, 0.2], [153, 2.2], [154, 1.9], [170, 2.2], [178, 2.62], [184, 1.57], [218, 1.01], [256, 1.72], [272, 1.63], [280, 1.7], [286, 1.42], [347, 1.28], [371, 1.06], [395, 1.32], [417, 1.29], [430, 1.43], [436, 1.29]]}]}, "structure": {"cell": {"a": 7.699, "b": 7.698, "c": 6.584, "beta": 125.29}, "sites": [["Cu", "4a", 0, 0.1403, 0], ["Al", "4a", 0.0209, 0.3812, 0.5003], ["Se", "4a", 0.1401, 0.1245, 0.7501], ["S", "4a", 0.1361, 0.3801, 0.2506]], "relaxed_in": "r²SCAN", "starting_structure": "a calculated one from the Open Quantum Materials Database"}, "ground_state": {"method": "r²SCAN", "program": "dft", "energy_above_hull_meV_per_atom": 5, "magnetic_order": "none"}, "notes_on_the_results": {"notes": ["As a check, a set that samples the zone more coarsely (2 special wavevectors, in supercells of up to 16 atoms) gives a mean coefficient of 8.6 × 10⁻⁶/K and a mean Grüneisen parameter of 1.08, both at 300 K. In one direction the two sets' coefficients differ by up to 0.2 × 10⁻⁶/K. Both sets were chosen by the learned potentials PET-OMAD and PET-MAD, which give 7.5 and 9.4 × 10⁻⁶/K for the mean coefficient at 300 K, on structures that the potentials relaxed and DFT didn't.", "In the coarser set of wavevectors, the Grüneisen parameters of the groups of modes differ by up to 0.05, and their mean frequencies by up to 2%.", "Modes with a negative Grüneisen parameter cancel 2% of what the rest adds to the mean coefficient. In the coarser set that share is 5%.", "In so low a symmetry the expansion's principal directions needn't be the cell's axes. That of the lowest coefficient lies at 88° to a, 90° to b and 37° to c, and that of the highest at 90° to a, 0° to b and 90° to c. At the rate that holds at 300 K, β changes by +0.15° for each 1000 K.", "In DFT the crystal has no imaginary mode at the wavevectors that were calculated for these numbers, near the volume that zero-point motion gives it. It is stable throughout the zone in the learned potentials PET-OMAD, PET-MAD and PET-OMat, on structures that the potentials relaxed and DFT didn't.", "A separate calculation of its harmonic spectrum, by frozen waves, found no imaginary mode at its own wavevectors."]}, "run_times": {"this_property": ["The learned potential PET-OMAD, relaxation, and quasi-harmonic phonons in supercells (8-atom unit cell): 2.0 min on 4 vCPUs (AMD EPYC).", "The learned potential PET-MAD, relaxation, and quasi-harmonic phonons in supercells (8-atom unit cell): 2.9 min on 4 vCPUs (AMD EPYC).", "The learned potential PET-OMat, relaxation, and quasi-harmonic phonons in supercells (8-atom unit cell): 1.9 min on 4 vCPUs (AMD EPYC).", "r²SCAN single point (8 atoms, 128 k-points): 29 s on 4 vCPUs (AMD EPYC).", "r²SCAN single point, 51 runs (8 atoms, 128 k-points): 11 to 38 s each on 4 vCPUs, summing to 20 min.", "r²SCAN single point, 680 runs: from 9 s (16 atoms, 64 k-points) to 1.9 min (32 atoms, 48 k-points) on 16 vCPUs, summing to 6.5 h.", "Together these used 106 vCPU-hours."]}}